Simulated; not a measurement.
{"formula": "Cr8O21", "space_group": "P-1", "property": "electronic permittivity and Born charges", "method": {"name": "HSE06 perturbation theory, with the ions held, on the structure from r²SCAN+U (U = 1 eV on Cr), in its magnetic order", "program": "dft", "known_error": "In our tests of HSE06 on 15 magnetic insulators, beside four in which it gave no value or didn't finish, the electronic permittivity was typically 6% from the measured one, and no crystal's mean error was much over 10%, except in two compounds of Eu, whose values were 20 and 51% too high."}, "notes": ["The indices and the reflectance, at normal incidence, hold well below the gap and above the vibrations, and the polarisability is by Clausius and Mossotti's relation. A single permittivity is a mean over directions, and the single index and the reflectance follow from the mean electronic permittivity. The principal indices are listed lowest first, and the birefringence is their spread.", "Tensors have x along a and y in the plane of a and b, and a Born tensor is that of the atom at its site's listed position, with a row for each direction of the field. An element's sites are numbered in the structure's order.", "The structure's stability wasn't tested in HSE06.", "The remaining notes are on the crystal's structure and ground state.", "In our tests on oxides, the gap in r²SCAN with a U missed measured ones by 0.5 eV on average, and was about as often too wide as too narrow.", "r²SCAN+U can choose the wrong magnetic order, or give one to a crystal that really has none."], "values": {"electronic_permittivity": 3.96, "refractive_index": 1.99, "principal_refractive_indices": [1.887, 2.013, 2.065], "birefringence": 0.178, "reflectance_below_the_gap": 0.11, "electronic_polarisability_Å3_per_formula_unit": 48.1, "electronic_permittivity_tensor": [[4.06, 0.01, -0.04], [0.01, 3.98, -0.34], [-0.04, -0.34, 3.84]], "born_charges_e": [{"site": "Cr1", "mean": 4.01, "tensor": [[4.08, 0.25, -0.09], [0.16, 3.09, -1.17], [-0.36, 0.04, 4.86]]}, {"site": "Cr2", "mean": 3.76, "tensor": [[3.91, 0.32, 0.16], [0.36, 4.24, -0.33], [0.22, -0.46, 3.13]]}, {"site": "Cr3", "mean": 4.23, "tensor": [[3.22, -0.48, 0.1], [-0.5, 5.29, -0.62], [-0.49, -2.0, 4.17]]}, {"site": "Cr4", "mean": 4.27, "tensor": [[4.97, -0.21, -0.38], [0.06, 4.33, -0.05], [0.32, 0.2, 3.5]]}, {"site": "O1", "mean": -2.61, "tensor": [[-1.82, 2.17, -0.38], [2.75, -5.07, 1.0], [-1.19, 2.25, -0.94]]}, {"site": "O2", "mean": -1.72, "tensor": [[-2.71, 0.59, -1.54], [0.55, -0.85, 0.55], [-1.52, 0.44, -1.6]]}, {"site": "O3", "mean": -1.77, "tensor": [[-3.26, 0.66, 1.59], [-0.12, -0.55, 0.06], [1.39, -0.44, -1.51]]}, {"site": "O4", "mean": -2.37, "tensor": [[-0.81, -0.56, 0.77], [-0.98, -2.02, 2.33], [1.43, 2.42, -4.29]]}, {"site": "O5", "mean": -0.86, "tensor": [[-0.34, 0.05, 0.21], [0.01, -0.35, -0.34], [0.38, -0.35, -1.91]]}, {"site": "O6", "mean": -0.79, "tensor": [[-0.21, 0.07, 0.01], [0.17, -1.74, 0.01], [0.04, -0.06, -0.42]]}, {"site": "O7", "mean": -1.68, "tensor": [[-0.65, 0.11, 0.04], [0.44, -3.99, -0.41], [-0.07, 0.15, -0.41]]}, {"site": "O8", "mean": -0.99, "tensor": [[-0.35, 0.22, 0.31], [0.2, -0.94, -0.82], [0.29, -0.61, -1.69]]}, {"site": "O9", "mean": -1.6, "tensor": [[-2.61, -0.68, -1.69], [-0.13, -0.63, -0.07], [-1.29, -0.43, -1.56]]}, {"site": "O10", "mean": -2.34, "tensor": [[-2.93, -1.07, 1.38], [-1.39, -2.83, 0.39], [0.76, 0.01, -1.26]]}, {"site": "O11", "mean": -0.82, "tensor": [[-1.4, -0.35, -0.68], [-0.21, -0.51, -0.03], [-0.49, -0.03, -0.55]]}]}, "structure": {"cell": {"a": 5.343, "b": 6.605, "c": 12.252, "alpha": 74.7, "beta": 89.04, "gamma": 77.05}, "sites": [["Cr", "2i", 0.1344, 0.3856, 0.2449], ["Cr", "2i", 0.2059, 0.166, 0.6012], ["Cr", "2i", 0.2362, 0.763, 0.0246], ["Cr", "2i", 0.3658, 0.6379, 0.5758], ["O", "1a", 0, 0, 0], ["O", "2i", 0.062, 0.7263, 0.4763], ["O", "2i", 0.1528, 0.5826, 0.703], ["O", "2i", 0.1156, 0.5503, 0.1061], ["O", "2i", 0.1485, 0.1429, 0.7288], ["O", "2i", 0.2373, 0.1447, 0.2455], ["O", "2i", 0.3353, 0.931, 0.5791], ["O", "2i", 0.3173, 0.7122, 0.9094], ["O", "2i", 0.3293, 0.4529, 0.3238], ["O", "2i", 0.4145, 0.3395, 0.5582], ["O", "2i", 0.4774, 0.7851, 0.087]], "relaxed_in": "r²SCAN+U (U = 1 eV on Cr)", "starting_structure": "a calculated one from the Materials Project"}, "ground_state": {"method": "r²SCAN+U", "program": "dft", "energy_above_hull_meV_per_atom": 38, "magnetic_order": "antiferromagnetic"}, "run_times": {"this_property": ["HSE06 single point (58 atoms, 6 k-points, spin-polarised): 2.3 min on 16 vCPUs (AMD EPYC).", "HSE06 DFPT permittivity and Born charges with their ground state (58 atoms, 6 k-points, further k-points of its own for the field's response, spin-polarised): 24 min on 32 vCPUs (AMD EPYC).", "Together these used 14 vCPU-hours."]}}